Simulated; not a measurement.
{"formula": "Cu10Zn2Sb4S13", "space_group": "I-42m", "property": "electric field gradients and quadrupole couplings", "method": {"name": "r²SCAN", "program": "dft", "known_error": "In our tests on 74 crystals, 83 quadrupole couplings of various elements lay typically 10% from the measured ones, and within 25% four times in five, though small ones can be far off."}, "notes": ["The gradients are for atoms at rest. Vzz is the tensor's principal value of largest size. A coupling is the size of eQVzz/h, for the isotope's tabulated quadrupole moment Q (Stone, IAEA, INDC(NDS)-0833, 2021). A site's number counts its element's sites in the structure's order.", "Spin–orbit coupling is left out, which can move the gradients at and beside Sb. In our tests it moved some heavy elements' by next to nothing, and Bi's in Bi₂Se₃ by over half.", "The remaining notes are on the crystal's structure and ground state.", "r²SCAN puts Cu's and Ag's filled d levels too high, so such a compound's gap is typically 0.6 to 1.1 eV too narrow, and can close."], "structure": {"cell": {"a": 10.347, "c": 10.43}, "sites": [["Cu", "4d", 0, 0.5, 0.25], ["Cu", "8f", 0.2224, 0, 0], ["Cu", "8g", 0.2554, 0, 0.5], ["Zn", "4e", 0, 0, 0.2279], ["Sb", "8i", 0.2301, 0.2301, 0.2373], ["S", "2a", 0, 0, 0], ["S", "8i", 0.119, 0.119, 0.6301], ["S", "16j", 0.1134, 0.364, 0.8843]], "relaxed_in": "r²SCAN", "starting_structure": "a calculated one from the Materials Project"}, "values": {"sites": {"Cu1": {"Vzz_1e21_V_per_m2": 0.26, "asymmetry": 0.0, "Vzz_axis": "along c", "isotope": "63Cu", "quadrupole_coupling_size_MHz": 1.38, "highest_NQR_line_MHz": 0.691}, "Cu2": {"Vzz_1e21_V_per_m2": 7.75, "asymmetry": 0.47, "Vzz_axis": "at 87° to its shortest bond (to S)", "isotope": "63Cu", "quadrupole_coupling_size_MHz": 41.2, "highest_NQR_line_MHz": 21.4}, "Cu3": {"Vzz_1e21_V_per_m2": -1.1, "asymmetry": 0.27, "Vzz_axis": "at 38° to its shortest bond (to S)", "isotope": "63Cu", "quadrupole_coupling_size_MHz": 5.85, "highest_NQR_line_MHz": 2.96}, "Zn": {"Vzz_1e21_V_per_m2": 9.61, "asymmetry": 0.33, "isotope": "67Zn", "quadrupole_coupling_size_MHz": 28.4, "highest_NQR_line_MHz": 8.33}, "Sb": {"Vzz_1e21_V_per_m2": -26.1, "asymmetry": 0.37, "isotope": "121Sb", "quadrupole_coupling_size_MHz": 343, "highest_NQR_line_MHz": 100}, "S1": {"Vzz_1e21_V_per_m2": 4.38, "asymmetry": 0.0, "isotope": "33S", "quadrupole_coupling_size_MHz": 7.36, "highest_NQR_line_MHz": 3.68}, "S2": {"Vzz_1e21_V_per_m2": 8.83, "asymmetry": 0.77, "isotope": "33S", "quadrupole_coupling_size_MHz": 14.8, "highest_NQR_line_MHz": 8.11}, "S3": {"Vzz_1e21_V_per_m2": 10.5, "asymmetry": 0.18, "isotope": "33S", "quadrupole_coupling_size_MHz": 17.7, "highest_NQR_line_MHz": 8.9}}}, "ground_state": {"method": "r²SCAN", "program": "dft", "energy_above_hull_meV_per_atom": 57, "magnetic_order": "none"}, "notes_on_the_results": {"notes": ["By Löwdin's projections, Cu1's d orbitals hold 9.80 electrons, and dxy + dx²−y² − (dxz + dyz)/2 − dz² is +0.02, with z along the axis of Vzz; Cu2's d orbitals hold 9.79 electrons, and dxy + dx²−y² − (dxz + dyz)/2 − dz² is −0.05, with z along the axis of Vzz; Cu3's d orbitals hold 9.80 electrons, and dxy + dx²−y² − (dxz + dyz)/2 − dz² is −0.01, with z along the axis of Vzz. These counts move charge from anions to cations, so they compare only between sites with like neighbours, and to about 0.03 electron. A positive imbalance makes Vzz more positive, but uneven p orbitals, which aren't counted, often outweigh it."]}, "run_times": {"this_property": ["r²SCAN single point with electric field gradients (29 atoms, 72 k-points): 74 s on 4 vCPUs (AMD EPYC).", "r²SCAN single point (29 atoms, 72 k-points): 1.9 min on 4 vCPUs (AMD EPYC).", "Together these used 13 vCPU-minutes."]}}